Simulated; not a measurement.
{"formula": "EuPO4", "space_group": "P2_1/c", "property": "relaxed structure and ground state", "method": {"name": "vdW-DF2", "program": "VASP 6.6.1", "in_general": "The crystal is relaxed with density functional theory in VASP, a plane-wave PAW code, using vdW-DF2, a nonlocal van der Waals functional, with spin. DFT starts from a learned potential's guess (PET-MAD or PET-OMat) where that lies near the starting structure, and from the starting structure too where the guess goes far. A few collinear magnetic orders are tried wherever a moment survives, and the relaxation keeps the starting symmetry unless such an order lowers it. All this is at 0 K, for perfectly ordered crystals, without zero-point energy, spin–orbit coupling or a Hubbard U. VASP gives the energies, forces and stresses, and our own optimiser moves the atoms and the cell, with the stress corrected for the finite cutoff.", "caveats": ["The ground state's runs didn't search the filling of the open d or f shell, so a state of lower energy, perhaps with a gap, may have been missed."]}, "caution": "Some of these results are doubtful; see the notes after them.", "values": {"volume_Å3_per_atom": 12.9, "density_g_per_cm3": 5.3, "formation_energy_eV_per_atom": -2.876, "band_gap_eV": 0.0, "magnetic_order": "ferromagnetic", "net_spin_moment_μB_per_formula_unit": 6.0, "largest_atomic_spin_moment_μB": 6.1}, "structure": {"cell": {"a": 6.57, "b": 7.078, "c": 8.275, "beta": 126.44}, "sites": [["Eu", "4e", 0.1858, 0.157, 0.279], ["P", "4e", 0.3085, 0.661, 0.1973], ["O", "4e", 0.1217, 0.6665, 0.6172], ["O", "4e", 0.1871, 0.5059, 0.2494], ["O", "4e", 0.3388, 0.6008, 0.0311], ["O", "4e", 0.4147, 0.2096, 0.1224]], "relaxed_in": "vdW-DF2", "starting_structure": "a measured one from the Crystallography Open Database", "before_relaxation": {"space_group": "P2_1/c", "cell": {"a": 6.349, "b": 6.862, "c": 8.017, "beta": 126.26}, "sites": [["Eu", "4e", 0.1839, 0.156, 0.2815], ["P", "4e", 0.3101, 0.6615, 0.1971], ["O", "4e", 0.1184, 0.665, 0.6167], ["O", "4e", 0.1896, 0.5012, 0.2487], ["O", "4e", 0.3373, 0.6022, 0.0257], ["O", "4e", 0.4085, 0.2135, 0.1204]]}}, "measured": ["Measured at an unlisted temperature: a = 6.349 Å, b = 6.862 Å, c = 8.017 Å and β = 126.26° (Ni et al., American Mineralogist 80, 21, 1995; COD 9001652). The relaxed volume is 9.9% larger. In the measured cell, the relaxed fractional coordinates put every atom within 0.05 Å of its measured place."], "notes_on_the_results": {"notes": ["Relaxed EuPO₄: space group P2_1/c, 24 atoms in the primitive cell, 12.90 Å³ per atom, 5.30 g/cm³", "Neighbours: Eu has 9 O at 2.48 to 2.91 Å [1 more O at 3.30 Å]. P has 4 O (3 at 1.56 and 1 at 1.57 Å). O1 has 1 P at 1.57 Å and 3 Eu (1 at 2.56, 1 at 2.64 and 1 at 2.91 Å). O2 has 1 P at 1.56 Å and 2 Eu at 2.48 and 2.55 Å. O3 has 1 P at 1.56 Å and 2 Eu at 2.49 and 2.56 Å. O4 has 1 P at 1.56 Å and 2 Eu at 2.48 and 2.53 Å. The shortest Eu–P distance is 3.21 Å.", "Formation energy: −2.876 eV per atom, from bcc Eu (space group Im-3m, antiferromagnetic in vdW-DF2), black P (space group Cmce; measured enthalpies usually start from red P or else from white P, which lies higher) and O₂ molecules.", "A moment of about 6 μB marks Eu as trivalent, or nearly so. The real trivalent ion has no moment in its ground state, since its orbital moment, which is left out here, cancels its spin. Functionals also tend to put its one empty majority-spin 4f level too low, which can make a gap far too narrow.", "Magnetism: ferromagnetic, with a net moment of 6.00 μB per formula unit (μ₀M = 0.903 T). The moments within atomic spheres, whose radii are about 0.4 of each atom's shortest bond and so grow with it, are Eu 6.10, O1 −0.03, O2 −0.04, O3 −0.05, O4 −0.07 μB.", "This is the lowest state found from nine collinear starts. On the structure relaxed from parallel spins, rougher runs with fewer k-points give the states these energies in meV per Eu, by the share of Eu–Eu pairs that are opposed: parallel, 0; 1/3 at 4.17 Å and 2/3 at 4.34 Å, +9.9; 1/3 at 4.17 Å and 1/3 at 4.34 Å, +12.4; all at 4.17 Å and 1/3 at 4.34 Å, +13.6. With the full k-points, and relaxed only where that promised a gain, the best other state lies 9.8 meV per Eu higher. The list leaves out further states, from +14.1 up.", "Band gap (vdW-DF2): none, as the valence and conduction bands overlap, by at least 0.03 eV. The density of states at the Fermi level, averaged over about 0.1 eV, is 0.83 per eV per atom. Its spin polarisation is 100%, in favour of the majority spin. It is a half-metal: the minority spin has a gap of 3.85 eV, with the Fermi level 0.27 eV above the gap's lower edge. But vdW-DF2 puts europium's filled 4f states too high, which often closes a gap, and makes what is said of the two spins unreliable. The electrons here nearly fill whole bands, so the real crystal may well be a semiconductor."], "on_the_method": {"caveats": ["A moment of about 6 μB marks Eu as trivalent, or nearly so. The real trivalent ion has no moment in its ground state, since its orbital moment, which is left out here, cancels its spin. Functionals also tend to put its one empty majority-spin 4f level too low, which can make a gap far too narrow.", "The density of states at the Fermi level, averaged over about 0.1 eV, is 0.83 per eV per atom. Its spin polarisation is 100%, in favour of the majority spin. It is a half-metal: the minority spin has a gap of 3.85 eV, with the Fermi level 0.27 eV above the gap's lower edge. But vdW-DF2 puts europium's filled 4f states too high, which often closes a gap, and makes what is said of the two spins unreliable."]}}, "run_times": {"this_calculation": ["The learned potential PET-OMat, first guess at the structure, which DFT may not use (24 atoms): 8 s on 4 vCPUs (AMD EPYC).", "VASP, vdW-DF2 single point, 16 runs (spin-polarised): from 3.1 min (24 atoms, 16 k-points, light settings) to 5.5 h (48 atoms, 72 k-points) on 32 vCPUs, summing to 10 h.", "The learned potential PET-OMat, finite-difference Hessian to precondition DFT's relaxation (24 atoms): 12 s on 4 vCPUs (AMD EPYC).", "VASP, vdW-DF2 relaxation (24 atoms, 72 k-points, spin-polarised, 8 steps): 49 min on 32 vCPUs (Intel Xeon).", "VASP, vdW-DF2 single point with band energies (24 atoms, 144 k-points, bands at 148 k-points, spin-polarised): 24 min on 32 vCPUs (Intel Xeon).", "Together these used 373 vCPU-hours."]}}